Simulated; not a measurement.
{"formula": "CuAlO2", "space_group": "R-3m", "property": "core-level binding energy in X-ray photoemission", "of": {"line": "Cu 2p3/2"}, "method": {"name": "HSE06 without the valence electrons' spin–orbit coupling, with a core electron taken out of one atom in a supercell of 64 atoms, and the valence electrons relaxed (ΔSCF)", "program": "dft", "known_error": "In our tests without moments, this calculation in HSE06 put 15 measured lines of elements past Ti too low by 0.4 to 2.8 eV, so only differences between one element's crystals should be set against measurements."}, "notes": ["The hole leaves the supercell charged. The DFT code adds 0.46 eV for its periodic images, with the electrons' permittivity of 4.2 to 5.8 that it gives in r²SCAN.", "Counted from the valence band's top, an energy tells as much of that top as of the atom's charge, and a spectrum that is counted from the Fermi level would lie higher.", "The energies are the calculation's own, with no measured line to set their scale. In the supercell, the DFT code's search for a lower state of the electrons was off. Satellites, vibrations and surfaces are left out.", "The remaining notes are on the crystal's structure and ground state.", "r²SCAN puts Cu's and Ag's filled d levels too high, so such a compound's gap is typically 0.8 to 1.5 eV too narrow, and can close."], "structure": {"cell": {"a": 2.845, "c": 16.943}, "sites": [["Cu", "3a", 0, 0, 0], ["Al", "3b", 0, 0, 0.5], ["O", "6c", 0, 0, 0.1098]], "relaxed_in": "r²SCAN", "starting_structure": "a calculated one from the Materials Project"}, "values": {"binding_energy_from_the_valence_band_top_eV": 929.56, "counted_from": "the valence band's top"}, "ground_state": {"method": "r²SCAN", "program": "dft", "energy_above_hull_meV_per_atom": 0, "magnetic_order": "none"}, "notes_on_the_results": {"notes": ["The same calculation in plain r²SCAN gives 935.55 eV. Part of that difference is the core's own, and alike in all of the element's crystals."]}, "run_times": {"this_property": ["HSE06 single point (4 atoms, 144 k-points): 6 s on 16 vCPUs (AMD EPYC).", "r²SCAN DFPT permittivity and Born charges with their ground state (4 atoms, 500 k-points, 500-point k-mesh for the density and further k-points of its own for the field's response): 12 s on 4 vCPUs (AMD EPYC).", "pydefect, image-charge correction: 2 s on 4 vCPUs (AMD EPYC).", "HSE06 ΔSCF core-level binding energy from a ground state and a spin-polarised core-hole run (64 atoms, 9 k-points): 4.8 min on 16 vCPUs (AMD EPYC).", "r²SCAN single point (4 atoms, 144 k-points): 4 s on 4 vCPUs (AMD EPYC).", "r²SCAN ΔSCF core-level binding energy from a ground state and a spin-polarised core-hole run (64 atoms, 9 k-points): 22 s on 16 vCPUs (AMD EPYC).", "Together these used 86 vCPU-minutes."]}}